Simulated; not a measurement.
{"formula": "MgCoSi2O6", "space_group": "C2/c", "property": "altermagnetism and spin splitting", "method": {"name": "r²SCAN+U (U = 2.3 eV on Co)", "program": "dft", "known_error": "Its classing of a given order agreed with a second analysis for all 137 antiferromagnets in our tests, so it is as sure as the calculated order and structure."}, "notes": ["The remaining notes are on the crystal's structure and ground state.", "In our tests on oxides, the gap in r²SCAN with a U missed measured ones by 0.5 eV on average, and was about as often too wide as too narrow.", "r²SCAN+U can choose the wrong magnetic order, or give one to a crystal that really has none."], "caution": "The crystal's structure or ground state is in some doubt; see the notes after the results.", "values": {"is_altermagnet": false, "largest_spin_moment_within_a_sphere_μB": 2.62}, "structure": {"cell": {"a": 9.428, "b": 8.888, "c": 4.994, "beta": 102.04}, "sites": [["Mg", "4e", 0, 0.2693, 0.25], ["Co", "4e", 0, 0.9043, 0.25], ["Si", "8f", 0.2005, 0.4102, 0.7859], ["O", "8f", 0.1238, 0.0942, 0.1455], ["O", "8f", 0.1199, 0.2685, 0.6301], ["O", "8f", 0.1475, 0.4416, 1.0809]], "relaxed_in": "r²SCAN+U (U = 2.3 eV on Co)", "starting_structure": "a calculated one from the Materials Project"}, "ground_state": {"method": "r²SCAN+U", "program": "dft", "energy_above_hull_meV_per_atom": 20, "magnetic_order": "antiferromagnetic"}, "notes_on_the_results": {"notes": ["In the calculated order, spins are parallel out to 4.99 Å, and opposed in all of the Co–Co pairs at 5.57 Å and in all at 6.39 Å. The real crystal's pattern can be another.", "It isn't an altermagnet, since a translation takes one spin's atoms to the other's, which makes the two spins' bands the same at every k-point. None of the orders that were searched is one.", "The remaining notes are on the crystal's structure and ground state.", "The crystal's relaxation moved far from the starting structure.", "The crystal lies 20 meV per atom above another structure of this formula, one from the Materials Project in space group Pbca."]}}